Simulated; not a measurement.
{"formula": "KLiSO4", "space_group": "P31c", "property": "phonon spectrum", "method": {"name": "harmonic phonons by finite displacements in r²SCAN", "program": "The DFT code for the forces and phonopy 4.13 for the interpolation, with our own scripts for the force constants and sums", "known_error": "In our tests of r²SCAN on insulators without moments, the highest optical frequency at Γ, without any longitudinal shift, was typically 1.3% from the measured one (91 crystals) and the entropy at 298 K 1.2% (62), with nine in ten within about 6 and 4%, but one soft polar mode was 30% too low."}, "notes": ["The force constants are from frozen waves at 4 distinct wavevectors, on a superlattice that is at least 10 Å across.", "The LO–TO splitting is from Born charges and ε∞ found by perturbation theory with r²SCAN.", "The optical frequencies at Γ are without the shift of the longitudinal modes.", "The sums over the modes are given whether or not the crystal survives to each temperature, and leave out anharmonicity and thermal expansion.", "An instability between the calculated wavevectors could be missed, as could a weak one to a uniform strain.", "The Debye temperature is that of a Debye spectrum with the same mean frequency, and can lie far from the usual one, which rests on the sound waves.", "The dispersion's lines are in the reciprocal axes of the conventional cell, and run from Γ up to the wave that doubles the primitive cell. A point with * is interpolated, which is least sure for the lowest branches, and can make a real mode imaginary. At ζ = 0 the longitudinal modes have their shift for that direction.", "The remaining notes are on the crystal's structure and ground state.", "The gap in r²SCAN is typically 20 to 30% too narrow, by our tests."], "structure": {"cell": {"a": 5.11, "c": 8.706}, "sites": [["K", "2a", 0, 0, 0], ["Li", "2b", "1/3", "2/3", 0.1872], ["S", "2b", "1/3", "2/3", 0.7983], ["O", "2b", "1/3", "2/3", 0.9684], ["O", "6c", 0.0574, 0.3946, 0.7432]], "relaxed_in": "r²SCAN", "starting_structure": "a calculated one from the Materials Project"}, "values": {"has_imaginary_modes": false, "highest_frequency_cm-1": 1202, "optical_frequencies_at_gamma_cm-1": [39, 39, 68, 68, 107, 107, 129, 129, 132, 134, 134, 145, 169, 217, 224, 403, 409, 409, 415, 415, 423, 471, 471, 474, 474, 617, 626, 626, 629, 629, 629, 1008, 1010, 1116, 1116, 1116, 1117, 1117, 1200], "highest_longitudinal_frequency_at_gamma_cm-1": 1202, "frequencies_at_zone_boundary_cm-1": {"A": [45, 45, 45, 45, 88, 88, 88, 88, 105, 105, 128, 128, 128, 128, 162, 162, 220, 220, 413, 413, 413, 413, 447, 447, 472, 472, 472, 472, 625, 625, 628, 628, 628, 628, 1009, 1009, 1116, 1116, 1116, 1116, 1201, 1201], "M": [50, 79, 80, 87, 93, 103, 105, 111, 111, 121, 123, 133, 139, 143, 152, 161, 170, 183, 393, 394, 402, 407, 444, 447, 465, 470, 483, 486, 617, 621, 628, 632, 640, 644, 1011, 1011, 1117, 1124, 1130, 1144, 1175, 1192], "L": [54, 54, 83, 83, 92, 92, 109, 109, 121, 121, 126, 126, 140, 140, 156, 156, 182, 182, 393, 393, 405, 405, 445, 445, 467, 467, 488, 488, 618, 618, 630, 630, 641, 641, 1011, 1011, 1119, 1119, 1135, 1135, 1186, 1186]}, "dispersion_cm-1": {"(ζ, 0, 0)": {"ζ = 0": [0, 0, 0, 39, 39, 68, 68, 107, 107, 129, 132, 133, 134, 145, 161, 169, 217, 224, 403, 409, 410, 415, 423, 436, 471, 473, 474, 500, 617, 626, 629, 629, 629, 641, 1008, 1010, 1116, 1116, 1117, 1117, 1198, 1200], "ζ = 1/4*": [36, 48, 62, 68, 80, 90, 93, 109, 111, 123, 127, 129, 138, 142, 149, 157, 202, 205, 398, 400, 408, 411, 433, 439, 470, 471, 477, 493, 615, 619, 628, 631, 638, 645, 1010, 1010, 1114, 1122, 1125, 1131, 1186, 1196], "ζ = 1/2": [50, 79, 80, 87, 93, 103, 105, 111, 111, 121, 123, 133, 139, 143, 152, 161, 170, 183, 393, 394, 402, 407, 444, 447, 465, 470, 483, 486, 617, 621, 628, 632, 640, 644, 1011, 1011, 1117, 1124, 1130, 1144, 1175, 1192]}, "(ζ, ζ, 0)": {"ζ = 0": [0, 0, 0, 39, 39, 68, 68, 107, 107, 129, 132, 133, 134, 145, 161, 169, 217, 224, 403, 409, 410, 415, 423, 436, 471, 473, 474, 500, 617, 626, 629, 629, 629, 641, 1008, 1010, 1116, 1116, 1117, 1117, 1198, 1200], "ζ = 1/3*": [41, 82, 82, 85, 100, 100, 112, 114, 114, 123, 123, 129, 135, 153, 160, 160, 163, 163, 393, 393, 401, 409, 455, 455, 468, 468, 472, 478, 619, 619, 626, 626, 643, 649, 1012, 1012, 1121, 1121, 1141, 1159, 1172, 1172], "ζ = 1/2": [50, 79, 80, 87, 93, 103, 105, 111, 111, 121, 123, 133, 139, 143, 152, 161, 170, 183, 393, 394, 402, 407, 444, 447, 465, 470, 483, 486, 617, 621, 628, 632, 640, 644, 1011, 1011, 1117, 1124, 1130, 1144, 1175, 1192]}, "(0, 0, ζ)": {"ζ = 0": [0, 0, 0, 39, 39, 68, 68, 107, 107, 129, 129, 134, 134, 145, 161, 169, 218, 224, 409, 409, 415, 415, 423, 468, 471, 471, 474, 474, 621, 626, 626, 629, 629, 629, 1009, 1010, 1116, 1116, 1117, 1117, 1200, 1202], "ζ = 1/4*": [26, 26, 55, 55, 56, 64, 64, 106, 106, 126, 126, 132, 132, 137, 161, 165, 218, 222, 410, 410, 415, 415, 430, 462, 471, 471, 474, 474, 622, 627, 627, 628, 628, 628, 1009, 1010, 1116, 1116, 1116, 1116, 1200, 1202], "ζ = 1/2": [45, 45, 45, 45, 88, 88, 88, 88, 105, 105, 128, 128, 128, 128, 162, 162, 220, 220, 413, 413, 413, 413, 447, 447, 472, 472, 472, 472, 625, 625, 628, 628, 628, 628, 1009, 1009, 1116, 1116, 1116, 1116, 1201, 1201]}}, "density_of_states": {"bin_width_cm-1": 100, "percent_of_modes": [15, 27, 1, 3, 20, 0, 14, 0, 0, 0, 5, 14, 0]}, "mean_frequency_cm-1": 457, "mean_frequency_by_element_cm-1": {"K": 117, "Li": 429, "S": 685, "O": 491}, "debye_temperature_of_the_mean_frequency_K": 876, "widest_gap_cm-1": 359, "branch_groups": [{"branches": 18, "range_cm-1": [0, 224], "kinetic_energy_percent": {"O": 54, "K": 33, "S": 11}}, {"branches": 4, "range_cm-1": [392, 415], "kinetic_energy_percent": {"Li": 68, "O": 31}}, {"branches": 6, "range_cm-1": [423, 500], "kinetic_energy_percent": {"O": 56, "Li": 42}}, {"branches": 6, "range_cm-1": [612, 649], "kinetic_energy_percent": {"O": 72, "S": 21}}, {"branches": 2, "range_cm-1": [1008, 1012], "kinetic_energy_percent": {"O": 99}}, {"branches": 4, "range_cm-1": [1114, 1159], "kinetic_energy_percent": {"O": 56, "S": 44}}, {"branches": 2, "range_cm-1": [1172, 1202], "kinetic_energy_percent": {"O": 56, "S": 44}}], "zero_point_energy_meV_per_atom": 84.9, "vibrational_free_energy_meV_per_atom": {"50 K": 85, "100 K": 82, "200 K": 70, "298 K": 52, "600 K": -37, "1000 K": -207}, "vibrational_entropy_J_per_K_mol_atoms": {"50 K": 2.5, "100 K": 7.3, "200 K": 15.0, "298 K": 21.1, "600 K": 34.7, "1000 K": 46.3}, "isochoric_heat_capacity_J_per_K_mol_atoms": {"50 K": 4.8, "100 K": 8.9, "200 K": 13.7, "298 K": 16.9, "600 K": 21.7, "1000 K": 23.6}, "isochoric_specific_heat_at_298_K_J_per_g_K": 0.833, "mean_on_site_force_constant_N_per_m": {"K": 35, "Li": 80, "S": 1267, "O": 363}, "rms_displacement_along_one_axis_at_298_K_Å": {"K": 0.14, "Li": 0.129, "S": 0.104, "O": 0.165}, "rms_displacement_along_one_axis_at_0_K_Å": {"K": 0.064, "Li": 0.082, "S": 0.046, "O": 0.074}, "rms_displacement_by_axis_at_298_K_Å": {"K": {"c": 0.131, "perpendicular to c": 0.144}, "Li": {"c": 0.124, "perpendicular to c": 0.132}, "S": {"c": 0.1, "perpendicular to c": 0.106}, "O": {"c": 0.177, "perpendicular to c": 0.158}}}, "ground_state": {"method": "r²SCAN", "program": "dft", "energy_above_hull_meV_per_atom": 0, "magnetic_order": "none"}, "notes_on_the_results": {"notes": ["The zone's boundary is listed only where a wave doubles the cell. The softest mode there has 61% of its kinetic energy on O, 19% on S and 16% on K, and moves the atoms mostly perpendicular to c. O moves furthest.", "The remaining notes are on the crystal's structure and ground state.", "The crystal's relaxation began in space group Cc with 14 atoms in the primitive cell, and ended within 0.03 Å of the higher symmetry of space group P31c."]}, "run_times": {"this_property": ["r²SCAN single point, 15 runs (14 atoms, 96 k-points): 17 to 28 s each on 4 vCPUs (Intel Xeon), summing to 6.5 min.", "r²SCAN single point, 49 runs (28 atoms, 48 k-points): 7 to 22 s each on 16 vCPUs, summing to 11 min.", "r²SCAN DFPT permittivity and Born charges with their ground state (14 atoms, 48 k-points, further k-points of its own for the field's response): 11 s on 16 vCPUs (Intel Xeon).", "phonopy, phonon spectrum and thermal properties from given force constants (14 atoms): 3 s on 4 vCPUs (AMD EPYC).", "phonopy, phonon density of states from given force constants (14 atoms): 2 s on 4 vCPUs (AMD EPYC).", "phonopy, phonon dispersion from given force constants (14 atoms): 1 s on 4 vCPUs (AMD EPYC).", "Together these used 3.4 vCPU-hours."]}}